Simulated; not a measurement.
{"material": "amorphous In₈₂Si₁₈ oxide", "nominal_atomic_percent": {"In": 31.66, "O": 61.39, "Si": 6.95}, "how_its_cells_were_made": "The learned potential PET-MAD-S 1.6 cooled 6 melts of about 101 atoms (starting temperature 3100 to 3500 K) at 73 to 200 K/ps, with its pressure corrected to DFT's, to 45% of their starting temperature, and then to 300 K in a few ps. VASP, in r²SCAN+rVV10 without spin, then relaxed each glass's atoms and volume at 0 K. Springs kept the hot anions from pairing. So fast a quench leaves more disorder than a real glass has, and the composition may really crystallise or unmix.", "cell": "Number 6 of 6. One cell's values scatter about the glass's.", "atoms_in_the_cell": {"In": 32, "O": 62, "Si": 7}, "structure": {"method": "A learned potential's quench, last relaxed in r²SCAN+rVV10 by our DFT code.", "cubic_cell_side_angstrom": 11.032, "positions_angstrom": {"In": [[7.52, 2.45, 7.53], [0.56, 7.57, 2.51], [7.67, 4.96, 10.17], [2.29, 2.81, 10.98], [0.98, 4.56, 4.82], [2.23, 1.11, 5.52], [9.52, 2.37, 4.3], [9.22, 10.01, 2.61], [6.07, 8.88, 3.79], [8.9, 8.04, 8.23], [7.75, 10.7, 6.0], [3.32, 6.94, 5.28], [4.19, 1.6, 2.92], [0.36, 5.97, 10.32], [4.79, 3.99, 5.34], [10.35, 4.22, 1.84], [2.74, 9.68, 3.6], [4.8, 3.82, 8.76], [5.73, 6.71, 7.65], [6.27, 1.76, 10.99], [3.23, 0.3, 9.38], [10.86, 8.81, 5.52], [0.71, 0.98, 2.02], [6.49, 10.08, 9.1], [1.35, 9.6, 0.11], [2.83, 4.97, 2.22], [8.83, 6.53, 4.21], [9.32, 5.14, 7.04], [10.23, 2.72, 9.82], [0.27, 10.6, 7.8], [3.35, 6.82, 10.57], [6.12, 6.5, 1.72]], "O": [[7.78, 5.89, 8.28], [8.52, 9.8, 9.7], [9.78, 7.42, 10.18], [3.3, 3.02, 1.76], [10.23, 0.72, 9.18], [4.05, 2.09, 4.92], [4.2, 2.17, 9.99], [7.01, 6.98, 3.51], [5.95, 3.63, 7.04], [9.66, 6.44, 1.68], [0.56, 10.83, 5.79], [6.74, 3.19, 9.58], [9.18, 7.11, 6.21], [0.44, 8.24, 7.45], [3.05, 4.94, 4.31], [4.16, 8.16, 3.79], [3.18, 3.85, 7.48], [5.55, 10.77, 10.87], [9.4, 9.73, 6.92], [4.59, 10.41, 8.09], [8.5, 3.39, 2.67], [7.66, 10.16, 3.97], [2.05, 6.76, 8.97], [2.19, 0.66, 0.25], [4.14, 6.28, 1.37], [3.33, 10.3, 5.65], [7.11, 0.51, 7.83], [5.87, 8.66, 1.57], [6.7, 4.47, 1.11], [1.55, 8.05, 4.41], [8.35, 1.23, 10.85], [6.83, 8.35, 8.16], [9.71, 4.54, 10.77], [1.15, 3.2, 9.1], [5.86, 9.66, 5.84], [5.1, 5.97, 5.87], [8.55, 8.79, 1.22], [7.45, 6.78, 0.1], [0.23, 2.6, 0.71], [10.91, 5.78, 8.23], [0.26, 3.04, 3.45], [4.0, 8.1, 7.0], [10.4, 10.64, 0.51], [2.24, 1.31, 7.72], [1.12, 9.65, 2.2], [6.19, 2.03, 2.02], [0.83, 5.51, 2.81], [3.66, 9.0, 0.05], [9.95, 8.27, 3.72], [2.24, 0.74, 3.44], [4.36, 10.61, 2.24], [1.67, 9.96, 9.16], [2.04, 4.93, 0.13], [9.76, 4.73, 4.98], [4.94, 5.82, 9.43], [6.06, 4.08, 3.66], [10.07, 0.67, 3.2], [9.29, 3.33, 8.05], [1.29, 7.49, 0.5], [8.21, 1.72, 5.64], [1.58, 6.09, 6.29], [1.04, 2.97, 6.26]], "Si": [[9.32, 11.03, 10.37], [8.89, 7.41, 0.55], [4.42, 9.63, 6.65], [1.88, 2.93, 7.67], [4.83, 9.71, 0.94], [6.87, 3.5, 2.43], [1.09, 6.76, 7.68]]}}, "density": {"method": "The volume that VASP's r²SCAN+rVV10 gave after the learned potential's quench.", "known_error": "It was 4% from the measured density (root mean square) in 45 oxide glasses and dense films.", "g_per_cm3": 6.01}, "thermal_conductivity": {"method": "Calculated by the harmonic theory of Allen and Feldman, in r²SCAN+rVV10 without spin, by our plane-wave PAW DFT code. That relaxed the cell's atoms again at its volume, to 0.003 eV/Å, and found its force constants by perturbation theory, at 500 eV and Γ. They were interpolated to 4×4×4 wavevectors, with the long-ranged forces of the Born charges. A mode's diffusivity sums its couplings to the others by the heat flux, and we gave that sum's delta function a Gaussian's standard deviation of 1 meV, which is four spacings of the lower half of the modes. The modes have Bose–Einstein statistics, and the structure is frozen at every temperature. Anharmonicity, the long free paths of sound waves, any electrons' heat and a film's interfaces are left out.", "known_error": "It usually reads low, and it failed its check on films. For about 55 bulk oxide glasses at room temperature, it gave a median 0.8 of the measured value, and 0.65 to 1.1 for eight in ten. About a quarter of those were measured as diffusivities, which we multiplied by our own heat capacities. For 19 oxide and nitride films the median was 0.8 too, but that range was 0.5 to 1.6, and it predicted the changes between one laboratory's films no better than assuming none. In–Zn and In–Ga–Zn oxides read 0.45 to 0.75, and no oxide of Hf or Zr could be checked. Other temperatures are nearly unchecked, and the cold values can be much lower still, as Si₃N₄'s was at 100 K.", "at_300_k_w_per_m_k": 0.661, "along_x_y_and_z_at_300_k_w_per_m_k": [0.591, 0.677, 0.715], "by_temperature_w_per_m_k": {"100 K": 0.399, "150 K": 0.508, "200 K": 0.58, "250 K": 0.628, "300 K": 0.661, "400 K": 0.701, "500 K": 0.723, "600 K": 0.736}}, "dielectric_response": {"method": "Perturbation theory in r²SCAN+rVV10 by our DFT code, on a shifted 2×2×2 mesh, with the ions' part from the harmonic modes at Γ. One soft mode can dominate that part in a cell.", "known_error": "These weren't themselves checked against measurements. In 356 oxide cells both constants were a median 2% above those of a method in VASP, whose static constant erred by about 25% against measured oxides. That one was 1.6 to 1.8 times too high for five of nine films with much La or Zr, and only 0.4 to 0.6 of the four highest measured constants, those of Nb₂O₅, SrTa₂O₆, LaLuO₃ and a bismuth borate.", "electronic_dielectric_constant": 3.93, "static_dielectric_constant": 13.2, "mean_born_charges_e": {"In": 3.23, "O": -2.04, "Si": 3.25}}, "notes_on_the_results": {"remarks": ["1 of the 6 melts showed Bragg peaks at first, and ended amorphous only when cooled again, faster."]}, "run_times": ["r²SCAN+rVV10 relaxation, perturbation theory with a field and Allen–Feldman sums in our DFT code (101 atoms): 697 s on 16 vCPUs (AMD EPYC)."]}